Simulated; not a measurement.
{"formula": "NdCrS3", "space_group": "Pnma", "property": "lattice thermal conductivity", "of": {"temperature_K": 600}, "method": {"name": "the phonons' Boltzmann equation with three-phonon, four-phonon and isotope scattering but none by spins, and wave-like tunnelling between branches, on forces from r²SCAN", "program": "Our DFT code, phono3py 4.13 and FourPhonon 1.3, with our own scripts for the force constants", "known_error": "In our test of r²SCAN near 300 K on 44 crystals that are bonded in three dimensions, it lay typically 13% above single crystals' measured values and 50% above polycrystals', and one in ten was off by a factor of 2. None of those was a metal or a magnet, or held hydrogen."}, "notes": ["The conductivity is a mean over directions, for the perfect lattice as it is at 0 K, whether or not that survives to this temperature.", "The force constants were fitted to the forces in 70 randomly displaced supercells, with Born charges found by perturbation theory in our DFT code with PBEsol+U, on the crystal as relaxed in that, with a U of 2.8 eV on Cr.", "The forces are those of the antiferromagnetic state that was calculated, at 0 K. Heat that the spins carry is left out, and so is their scattering of phonons. That scattering would lower the lattice's part, above all where the spins are disordered. In our test at 300 K, MnF₂, MnO and MnTe, and NiO and Fe₂O₃ with a U, came out at 0.7 to 1.4 times their measured conductivities, but Cr₂O₃ at 3.4 times.", "The strongest bonds set the cubic forces' share, which says little of a loosely held atom.", "The carriers' medians are weighted by the heat that each mode carries, and that of the free path needn't be the product of the other two. These medians follow whichever modes still carry the heat, so more scattering can raise them.", "The carriers' speed along a direction is only its part that way, and the figures that name no direction are of the mean.", "Branches are counted from the lowest at each wavevector.", "The phonons' mesh has 273 wavevectors, and a listed mode's share of the heat is that of all its equivalent wavevectors together. The modes nearest Γ also stand for the longer waves that the mesh misses, so their shares, and those of the lowest frequencies, depend on the mesh.", "Tunnelling between branches is in the conductivity, and is left out of the shares of the heat and of the medians.", "The 4f levels of Nd, which scatter phonons and hold heat in a real crystal, are left out.", "An element's sites are numbered in the order in which the structure lists them.", "The heat capacity and the diffusivity too are the vibrations' alone.", "Wavevectors q are in the reciprocal axes of the conventional cell.", "Our tests of these vibrations against measurement had no crystal with a partly filled 4f shell in the core.", "The remaining notes are on the crystal's structure and ground state.", "The measured crystal that matches it was made under high pressure, and may be only metastable at normal pressure.", "Nd is calculated as trivalent, with its 4f electrons held in the core, so their moment and levels are left out. Its PAW file is pslibrary's, regenerated with an added f projector that was set by agreement with VASP.", "r²SCAN can choose the wrong magnetic order, or give one to a crystal that really has none."], "caution": "The crystal's structure or ground state is in some doubt; see the notes after the results.", "structure": {"cell": {"a": 7.729, "b": 3.777, "c": 13.154}, "sites": [["Nd", "4c", 0.0907, 0.25, 0.171], ["Cr", "4c", 0.3452, 0.25, 0.9484], ["S", "4c", 0.1955, 0.25, 0.7899], ["S", "4c", 0.3374, 0.25, 0.5047], ["S", "4c", 0.4831, 0.25, 0.1097]], "relaxed_in": "r²SCAN", "starting_structure": "a measured one from the Crystallography Open Database"}, "values": {"conductivity_W_per_m_K": 2.5, "conductivity_by_axis_W_per_m_K": {"a": 1.7, "b": 3.8, "c": 1.9}, "isotopically_pure_conductivity_W_per_m_K": 2.5, "conductivity_in_100_nm_grains_W_per_m_K": 2.0, "conductivity_by_axis_within_one_100_nm_grain_W_per_m_K": {"a": 1.3, "b": 3.2, "c": 1.5}, "frequency_below_which_heat_is_carried_in_100_nm_grains_cm-1": {"50%": 74, "90%": 198}, "percent_of_heat_by_the_lowest_three_branches_in_100_nm_grains": 42, "lattice_thermal_diffusivity_mm2_per_s": 1.2, "isochoric_heat_capacity_MJ_per_m3_K": 2.1, "heat_carriers": {"median_free_path_nm": 17, "median_speed_km_per_s": 2.8, "median_lifetime_ps": 4.9, "percent_of_heat_capacity_that_carries_half_the_heat": 0.88}, "heat_carriers_along_the_best_direction": {"median_speed_km_per_s": 2.0, "median_lifetime_ps": 3.1, "percent_of_heat_capacity_that_carries_half_the_heat": 1.7}, "heat_carriers_along_the_worst_direction": {"median_speed_km_per_s": 2.1, "median_lifetime_ps": 6.9, "percent_of_heat_capacity_that_carries_half_the_heat": 0.28}, "frequency_below_which_heat_is_carried_cm-1": {"50%": 61, "90%": 184}, "percent_of_heat_by_frequency_cm-1": {"0 to 50": 37, "50 to 100": 32, "100 to 150": 16, "150 to 200": 8, "200 to 250": 2, "250 to 300": 3, "over 300": 2}, "percent_of_heat_by_branch": {"1": 17, "2": 17, "3": 17, "4": 5, "5": 9, "6": 1, "7 to 60": 34}, "modes_that_carry_the_most_heat": [{"branch": 3, "at": "q = (0, 1/13, 0)", "equivalent_wavevectors": 2, "frequency_cm-1": 40, "speed_km_per_s": 5.8, "lifetime_ps": 24, "percent_of_heat": 5.0}, {"branch": 3, "at": "q = (0, 0, 1/3)", "equivalent_wavevectors": 2, "frequency_cm-1": 49, "speed_km_per_s": 5.5, "lifetime_ps": 11, "percent_of_heat": 2.9}, {"branch": 3, "at": "q = (1/7, 0, 0)", "equivalent_wavevectors": 2, "frequency_cm-1": 31, "speed_km_per_s": 4.9, "lifetime_ps": 22, "percent_of_heat": 2.9}, {"branch": 3, "at": "q = (1/7, 1/13, 0)", "equivalent_wavevectors": 4, "frequency_cm-1": 53, "speed_km_per_s": 5.4, "lifetime_ps": 8.4, "percent_of_heat": 2.5}, {"branch": 1, "at": "q = (1/7, 1/13, 0)", "equivalent_wavevectors": 4, "frequency_cm-1": 28, "speed_km_per_s": 3.0, "lifetime_ps": 26, "percent_of_heat": 2.4}, {"branch": 5, "at": "q = (1/7, 0, 1/3)", "equivalent_wavevectors": 4, "frequency_cm-1": 59, "speed_km_per_s": 5.2, "lifetime_ps": 7.0, "percent_of_heat": 2.4}, {"branch": 2, "at": "q = (1/7, 1/13, 1/3)", "equivalent_wavevectors": 8, "frequency_cm-1": 43, "speed_km_per_s": 3.3, "lifetime_ps": 10, "percent_of_heat": 2.3}, {"branch": 5, "at": "q = (0, 1/13, 1/3)", "equivalent_wavevectors": 4, "frequency_cm-1": 62, "speed_km_per_s": 5.2, "lifetime_ps": 6.5, "percent_of_heat": 2.1}], "heat_capacity_weighted_anharmonic_linewidth_percent_of_frequency": 2.3, "cubic_forces_at_classical_thermal_displacements_percent_of_harmonic": 22, "four_phonon_percent_of_heat_carrying_phonons_scattering": 9, "tunnelling_percent_of_conductivity": 10}, "ground_state": {"method": "r²SCAN", "program": "our DFT code", "energy_above_hull_meV_per_atom": 0, "magnetic_order_without_4f_moments": "antiferromagnetic"}, "notes_on_the_results": {"notes": ["The conductivity would be 10% higher without four-phonon scattering, and unchanged in the relaxation-time approximation.", "Our own correction for the longest sound waves, which phono3py's mesh samples poorly, gives 14% of the conductivity.", "The grains' walls are taken to scatter every phonon. The conductivity in grains includes 0.26 W/(m K) of tunnelling, which was calculated again with the walls' scattering added to the modes' widths. The values by axis within one grain include tunnelling.", "Tunnelling isn't calculated again for the mean values without four-phonon scattering and with one isotope of each element, but is held at 0.26 W/(m K).", "By the fitted force constants, the lowest optical mode at Γ is 66 cm⁻¹, moving the atoms mostly along a, with 90% of its kinetic energy on Nd; and the lowest mode of the waves that double the cell, at q = (0, 0, 1/2), is 40 cm⁻¹, moving the atoms mostly along a, with 57% of its kinetic energy on Nd, 28% on S (10% on S1) and 15% on Cr. Under 40 cm⁻¹ the fit can be off by tens of cm⁻¹, and can hide a weak instability. A mode can be low because its atoms are heavy, so these shares needn't show which atom is held most loosely.", "A separate calculation of its harmonic spectrum, by frozen waves, found no imaginary mode at its own wavevectors.", "The remaining notes are on the crystal's structure and ground state.", "Against the structure on which the magnetic orders were first compared, the lowest one's relaxation strains the crystal by up to 1.1% and shifts atoms by up to 0.05 Å.", "Without a U, the gap in r²SCAN of a compound with moments on an open d shell can be several times too narrow."]}, "run_times": {"this_property": ["Drawing of randomly displaced supercells: 2 s on 4 vCPUs (AMD EPYC).", "Our DFT code, r²SCAN single point, 74 runs (spin-polarised): from 21 s (60 atoms, 2×2×2 k-mesh) to 1.7 min (100 atoms, 12 k-points) on 16 vCPUs, summing to 68 min.", "Our DFT code, PBEsol+U single point, 12 runs (20 atoms, spin-polarised): from 15 s (16 k-points, light settings) to 44 s (24 k-points) on 4 vCPUs (AMD EPYC), summing to 5.8 min.", "Our DFT code, PBEsol+U single point, 2 runs (20 atoms, spin-polarised): 36 s (128 k-points) and 37 s (112 k-points) on 16 vCPUs (AMD EPYC).", "Our DFT code, PBEsol+U search for the lowest filling of the orbitals, 2 runs (20 atoms, 8 k-points, spin-polarised, light settings): 11 s each on 4 vCPUs (AMD EPYC).", "Our DFT code, PBEsol+U relaxation (20 atoms, 60 k-points, spin-polarised, 7 steps): 3.2 min on 16 vCPUs (AMD EPYC).", "Our DFT code, PBEsol+U single point with band energies, 2 runs (20 atoms, 112 k-points, spin-polarised): 36 s (bands at 4 k-points) and 75 s (bands at 96 k-points) on 16 vCPUs (AMD EPYC).", "Our DFT code, PBEsol+U DFPT permittivity and Born charges with their ground state (20 atoms, 112 k-points, 1,080-point k-mesh for the field's response in a reduced basis, spin-polarised): 9.6 min on 32 vCPUs (AMD EPYC).", "phono3py and FourPhonon, phonon Boltzmann transport with three-phonon scattering and randomly sampled four-phonon processes, after a fit of force constants to given forces (20 atoms, 273 three-phonon q-points): 6.6 min on 16 vCPUs (AMD EPYC).", "Together these used 27 vCPU-hours."]}}